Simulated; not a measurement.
{"material": "amorphous SiO₂/largely crystalline HfO₂ with an oxide layer of 75% Pa and 25% Eu", "family": "dipole layers between amorphous silica and largely crystalline hafnia", "design": {"dopant": "Pa", "codopant": "Eu", "share": 25}, "added_cations_1e14_per_cm2": {"Eu": 1.81, "Pa": 5.44}, "method": "Learned potentials made this structure. NEP89 quenched the two films, and PET-MAD relaxed them, and then, with every mass set to 25 u, melted the middle of the stack at 5000 K, held it at 3200 K for 4.5 ps, cooled it to 1400 K in 9 ps and then to 100 K, and relaxed it. r²SCAN in VASP at 420 eV (PAW, Γ point, dipole correction) then relaxed it for up to 12 steps, towards 0.12 eV/Å. Atoms tagged 0 stayed where the potentials put them, and those tagged 2 moved as one body. A threshold shift is the vacuum step of a blank, which is the same stack with a layer of HfO₂, less this stack's. The learned potential is poor for open 4f shells, so it melted Y in place of Eu, and only the DFT relaxation tells the two apart. There Eu is trivalent, with its 4f electrons held in the core, so their levels are left out of the gap. Our DFT code has no PAW file of Eu, Gd or Yb with 4f in the core, so VASP calculated these cells. The undoped ones are our DFT code's.", "check_against_measurements": "This method missed its check: for six elements, differences between mean shifts were 0.32 V off, where 0.25 was allowed and predicting no change gives 0.44. That supports a large change's direction, and not its size. The other quantities are unchecked. No measured shift was compared for Eu. No measured shift was compared for Pa.", "limits": "There is no silicon channel, gate metal or fixed charge, and the layer was put at the interface by hand. The potentials have no explicit long-range electrostatics. PET-MAD's energies favour large dipoles more than r²SCAN's do, so it probably exaggerates differences between layers. The slab's free faces can set its gap. The melt's height is fixed by an assumed volume for each oxide, which the added thickness mostly repeats.", "note": "This is one small glass. Its step scatters from glass to glass by 0.6 to 1.2 V, depending on the layer, so only the mean of many is a prediction. A state's shares are of its weight inside VASP's PAW spheres, and another division would give other shares.", "zero_of_the_shifts": "The blank only adds HfO₂ to HfO₂, which should shift nothing, yet its vacuum step lies 0.26 ± 0.05 V from that of the stack with no layer, for an unknown cause. So the zero of these shifts is unsure by about that much, and those from the blank were mostly more negative than the measured ones.", "threshold_shift_of_all_cells_V": {"mean": -0.34, "standard_error": 0.055, "cells": 128, "mean_from_the_stack_with_no_layer": -0.075}, "r2SCAN": {"vacuum_step_hafnia_less_silica_eV": -1.668, "slab_gap_eV": 3.18, "highest_filled_state_shares": {"O": 0.88, "Si": 0.0, "Hf": 0.04, "Pa": 0.06, "Eu": 0.03}, "lowest_empty_state_shares": {"O": 0.02, "Si": 0.0, "Hf": 0.0, "Pa": 0.98, "Eu": 0.0}, "threshold_shift_V": -0.012, "largest_force_left_eV_per_angstrom": 0.08, "dopants": {"Eu": {"effective_coordination_number": 6.02, "oxygen_bond_angstrom": 2.333, "share_of_its_oxygens_on_Si": 0.33, "share_of_its_oxygens_on_Hf": 0.33}, "Pa": {"effective_coordination_number": 4.47, "oxygen_bond_angstrom": 2.122, "share_of_its_oxygens_on_Si": 0.36, "share_of_its_oxygens_on_Hf": 0.32}}, "Si_O_Si_bridges": 42, "oxygens_on_one_Si": 12, "O_O_bonds": 0}, "structure_from_the_learned_potentials": {"cell_angstrom": [10.5, 10.5, 30.0], "elements": "O O Si O O Si O Si Si O O O Si O O O O O O O O O O Si O O O O O Si Si O Si Si O O O O Si O O O O Si Si O Si Si Si O O Si Si O Si O O O Si O O O Si O Si O O Si O O O Si O O Hf O O O Hf O Hf O O O O O O Hf O O Hf O O O O O Hf O Hf O Hf O Hf O Hf Hf O Hf Hf Hf O Hf O O Hf O O Hf O Hf O Hf O O O O O O O O Hf Hf O Hf O O O O Hf O Hf O O O O Pa O Pa Pa O O O O O O O O O O O Pa Eu Eu O Pa Pa O O O O", "tags": "10111001000001111011110001100110010111100010001010000010110100100001101012122121121112211211112112221122221222212121212211221221111211122221121211111111111111111111111111", "positions_angstrom": [[6.693, 7.016, 11.328], [4.267, 9.809, 8.93], [10.451, 1.068, 12.956], [5.812, 7.829, 14.894], [9.259, 0.018, 13.232], [1.011, 0.326, 6.882], [6.202, 9.382, 7.009], [5.33, 0.877, 13.002], [4.406, 6.244, 7.351], [1.91, 1.123, 5.781], [3.037, 5.492, 7.742], [6.726, 3.792, 5.322], [10.164, 8.204, 6.77], [1.045, 6.288, 10.145], [8.083, 2.926, 11.817], [1.439, 0.388, 12.863], [10.256, 1.651, 11.434], [7.624, 4.59, 7.74], [2.346, 9.292, 10.765], [6.558, 10.312, 13.425], [1.493, 4.528, 12.078], [2.81, 1.062, 10.467], [8.337, 10.475, 8.0], [10.288, 6.881, 9.311], [7.386, 8.302, 9.048], [1.927, 3.92, 9.489], [7.891, 9.37, 11.326], [5.408, 3.419, 7.603], [9.9, 5.67, 8.305], [2.62, 0.073, 11.802], [7.996, 9.58, 12.923], [10.489, 1.35, 7.588], [3.357, 1.663, 6.308], [1.019, 4.712, 10.559], [8.288, 2.269, 6.668], [2.158, 4.455, 16.976], [8.322, 5.997, 18.893], [6.146, 4.246, 12.78], [7.746, 7.929, 10.564], [9.252, 4.658, 5.818], [2.946, 2.609, 7.589], [0.332, 9.541, 6.157], [4.034, 10.461, 12.61], [2.288, 4.052, 7.917], [7.985, 3.82, 6.35], [8.599, 2.178, 9.304], [6.476, 3.258, 11.58], [4.647, 9.438, 7.389], [2.793, 10.236, 9.468], [0.233, 6.815, 6.135], [1.908, 10.267, 8.107], [6.268, 4.406, 8.593], [8.918, 1.454, 7.906], [4.84, 5.424, 5.985], [1.611, 5.143, 13.569], [10.433, 8.205, 8.384], [0.072, 8.998, 15.543], [6.328, 3.831, 10.079], [7.622, 9.087, 7.663], [9.191, 7.173, 10.462], [4.16, 0.255, 6.536], [5.475, 5.844, 8.56], [9.27, 2.69, 10.705], [4.175, 7.852, 7.142], [10.364, 5.351, 6.773], [8.543, 8.26, 6.61], [1.026, 4.237, 6.916], [2.673, 5.993, 17.067], [3.119, 4.666, 13.984], [4.233, 2.712, 5.392], [5.728, 1.826, 11.754], [5.255, 3.833, 6.007], [8.272, 0.69, 20.807], [6.761, 0.71, 24.618], [7.166, 2.406, 20.597], [6.764, 4.209, 24.628], [1.51, 0.707, 24.619], [7.612, 2.037, 15.322], [2.805, 9.45, 24.25], [8.682, 5.396, 13.73], [7.016, 5.928, 20.554], [9.531, 2.457, 22.859], [5.712, 0.744, 21.063], [8.554, 2.384, 19.005], [3.122, 9.477, 18.773], [9.202, 7.709, 24.671], [6.809, 5.956, 22.666], [4.529, 4.023, 19.245], [5.676, 4.226, 20.982], [6.806, 9.459, 22.661], [1.75, 5.968, 20.502], [0.441, 0.68, 20.782], [2.965, 0.654, 20.729], [1.569, 7.119, 16.639], [6.81, 2.466, 22.664], [2.932, 7.712, 20.714], [9.61, 4.221, 19.208], [1.558, 5.953, 22.666], [2.808, 2.453, 24.252], [6.762, 7.71, 24.62], [7.168, 9.504, 20.615], [8.212, 4.221, 20.722], [8.057, 9.456, 24.245], [4.278, 9.452, 22.859], [0.144, 0.707, 23.145], [8.058, 2.455, 24.249], [3.113, 9.462, 15.51], [8.058, 5.956, 24.252], [2.806, 5.951, 24.254], [0.143, 7.706, 23.146], [3.951, 7.703, 24.676], [4.504, 0.724, 19.296], [3.956, 4.202, 24.678], [6.459, 4.796, 15.211], [5.392, 7.704, 23.149], [0.374, 7.694, 21.009], [4.28, 5.954, 22.866], [9.7, 0.732, 19.154], [1.509, 7.703, 24.622], [0.147, 4.207, 23.149], [2.94, 4.3, 20.574], [1.846, 9.442, 20.519], [9.202, 0.704, 24.67], [9.529, 9.457, 22.853], [5.662, 7.618, 21.014], [3.95, 0.698, 24.672], [1.56, 2.463, 22.665], [3.264, 2.396, 18.952], [1.157, 6.728, 13.57], [8.591, 9.453, 18.989], [4.494, 7.805, 19.321], [5.397, 4.206, 23.153], [5.696, 9.505, 19.309], [1.855, 2.494, 20.469], [0.568, 2.707, 18.927], [4.282, 2.456, 22.865], [1.556, 9.454, 22.662], [9.206, 4.204, 24.672], [5.392, 0.704, 23.146], [8.184, 7.675, 20.838], [9.574, 7.628, 19.392], [1.513, 4.206, 24.627], [0.581, 9.091, 18.885], [9.53, 5.956, 22.862], [8.525, 6.864, 16.2], [5.221, 9.576, 15.799], [0.563, 4.623, 14.717], [0.771, 2.846, 16.32], [8.255, 3.566, 14.553], [5.62, 5.955, 19.014], [5.147, 8.087, 17.366], [4.026, 5.969, 16.177], [5.773, 2.387, 19.18], [0.314, 0.733, 17.298], [10.297, 2.163, 14.143], [0.4, 4.223, 20.974], [4.986, 1.688, 14.355], [8.255, 8.145, 13.635], [5.054, 3.861, 17.254], [2.554, 2.172, 15.71], [9.992, 7.013, 14.89], [6.262, 6.282, 16.808], [6.683, 6.406, 13.326], [10.02, 4.086, 10.473], [1.573, 9.404, 16.869], [4.297, 3.654, 15.4], [9.559, 3.848, 16.881], [0.351, 5.96, 19.044], [4.892, 0.46, 17.18], [3.075, 6.212, 18.67]]}, "structure_after_r2SCAN": {"cell_angstrom": [10.5, 10.5, 30.0], "elements": "O O Si O O Si O Si Si O O O Si O O O O O O O O O O Si O O O O O Si Si O Si Si O O O O Si O O O O Si Si O Si Si Si O O Si Si O Si O O O Si O O O Si O Si O O Si O O O Si O O Hf O O O Hf O Hf O O O O O O Hf O O Hf O O O O O Hf O Hf O Hf O Hf O Hf Hf O Hf Hf Hf O Hf O O Hf O O Hf O Hf O Hf O O O O O O O O Hf Hf O Hf O O O O Hf O Hf O O O O Pa O Pa Pa O O O O O O O O O O O Pa Eu Eu O Pa Pa O O O O", "tags": "10111001000001111011110001100110010111100010001010000010110100100001101012122121121112211211112112221122221222212121212211221221111211122221121211111111111111111111111111", "positions_angstrom": [[6.673, 7.086, 11.298], [4.267, 9.809, 8.93], [10.519, 1.084, 12.933], [6.027, 7.848, 14.928], [9.29, 0.084, 13.228], [1.011, 0.326, 6.882], [6.202, 9.382, 7.009], [5.384, 0.82, 12.952], [4.406, 6.244, 7.351], [1.91, 1.123, 5.781], [3.037, 5.492, 7.742], [6.726, 3.792, 5.322], [10.164, 8.204, 6.77], [1.048, 6.288, 10.148], [8.111, 2.905, 11.812], [1.482, 0.361, 12.847], [10.305, 1.655, 11.409], [7.624, 4.59, 7.74], [2.352, 9.274, 10.748], [6.608, 10.254, 13.38], [1.524, 4.47, 12.056], [2.83, 1.055, 10.465], [8.337, 10.475, 8.0], [10.288, 6.881, 9.311], [7.386, 8.302, 9.048], [1.921, 3.91, 9.484], [7.981, 9.401, 11.292], [5.408, 3.419, 7.603], [9.9, 5.67, 8.305], [2.657, 0.044, 11.783], [8.078, 9.588, 12.89], [10.489, 1.35, 7.588], [3.357, 1.663, 6.308], [1.027, 4.71, 10.551], [8.288, 2.269, 6.668], [2.308, 4.44, 16.866], [8.353, 5.946, 18.732], [6.153, 4.171, 12.784], [7.768, 7.955, 10.55], [9.252, 4.658, 5.818], [2.946, 2.609, 7.589], [0.332, 9.541, 6.157], [4.082, 10.416, 12.561], [2.288, 4.052, 7.917], [7.985, 3.82, 6.35], [8.599, 2.178, 9.304], [6.495, 3.209, 11.559], [4.647, 9.438, 7.389], [2.796, 10.235, 9.458], [0.233, 6.815, 6.135], [1.908, 10.267, 8.107], [6.268, 4.406, 8.593], [8.918, 1.454, 7.906], [4.84, 5.424, 5.985], [1.7, 5.117, 13.525], [10.433, 8.205, 8.384], [0.225, 8.973, 15.43], [6.349, 3.828, 10.08], [7.622, 9.087, 7.663], [9.191, 7.164, 10.46], [4.16, 0.255, 6.536], [5.475, 5.844, 8.56], [9.296, 2.685, 10.689], [4.175, 7.852, 7.142], [10.364, 5.351, 6.773], [8.543, 8.26, 6.61], [1.026, 4.237, 6.916], [2.816, 5.98, 16.939], [3.196, 4.632, 13.95], [4.233, 2.712, 5.392], [5.78, 1.757, 11.69], [5.255, 3.833, 6.007], [8.395, 0.567, 20.668], [6.912, 0.636, 24.484], [7.324, 2.311, 20.476], [6.915, 4.135, 24.494], [1.661, 0.634, 24.484], [7.69, 2.017, 15.178], [2.956, 9.376, 24.115], [8.744, 5.429, 13.651], [7.125, 5.845, 20.445], [9.682, 2.383, 22.725], [5.86, 0.686, 20.954], [8.73, 2.264, 18.904], [3.188, 9.41, 18.658], [9.354, 7.635, 24.536], [6.96, 5.882, 22.532], [4.671, 3.93, 19.164], [5.816, 4.137, 20.884], [6.957, 9.385, 22.527], [1.853, 5.912, 20.38], [0.562, 0.637, 20.622], [3.07, 0.571, 20.623], [1.698, 7.102, 16.507], [6.961, 2.392, 22.53], [3.034, 7.657, 20.62], [9.724, 4.138, 19.051], [1.709, 5.88, 22.532], [2.959, 2.379, 24.118], [6.913, 7.637, 24.485], [7.267, 9.402, 20.498], [8.328, 4.15, 20.545], [8.208, 9.382, 24.11], [4.429, 9.378, 22.725], [0.295, 0.633, 23.01], [8.209, 2.381, 24.114], [3.322, 9.408, 15.506], [8.209, 5.882, 24.117], [2.958, 5.877, 24.12], [0.294, 7.632, 23.011], [4.102, 7.629, 24.542], [4.618, 0.667, 19.23], [4.107, 4.128, 24.544], [6.572, 4.723, 15.167], [5.543, 7.63, 23.014], [0.485, 7.638, 20.875], [4.431, 5.88, 22.731], [9.788, 0.566, 19.029], [1.661, 7.629, 24.487], [0.298, 4.133, 23.015], [3.054, 4.272, 20.421], [1.944, 9.376, 20.399], [9.353, 0.63, 24.535], [9.68, 9.384, 22.719], [5.798, 7.55, 20.906], [4.101, 0.624, 24.538], [1.711, 2.389, 22.531], [3.4, 2.329, 18.895], [1.309, 6.715, 13.475], [8.635, 9.343, 18.832], [4.585, 7.727, 19.244], [5.548, 4.132, 23.018], [5.741, 9.433, 19.271], [1.96, 2.454, 20.343], [0.762, 2.753, 18.744], [4.434, 2.382, 22.731], [1.707, 9.38, 22.528], [9.357, 4.131, 24.538], [5.543, 0.63, 23.012], [8.307, 7.584, 20.707], [9.664, 7.543, 19.26], [1.664, 4.132, 24.492], [0.634, 9.046, 18.776], [9.681, 5.882, 22.728], [8.743, 6.828, 16.161], [5.411, 9.551, 15.818], [0.628, 4.668, 14.689], [0.923, 2.842, 16.302], [8.36, 3.565, 14.427], [5.666, 5.877, 18.983], [5.304, 8.033, 17.339], [4.184, 5.926, 16.07], [5.913, 2.308, 19.087], [0.446, 0.674, 17.225], [10.433, 2.192, 14.117], [0.536, 4.132, 20.857], [5.058, 1.66, 14.289], [8.392, 8.156, 13.583], [5.167, 3.849, 17.2], [2.704, 2.195, 15.65], [10.127, 7.012, 14.757], [6.526, 6.204, 16.833], [6.688, 6.411, 13.298], [10.017, 4.098, 10.485], [1.7, 9.373, 16.787], [4.453, 3.626, 15.314], [9.69, 3.817, 16.845], [0.416, 5.891, 18.957], [5.011, 0.448, 17.164], [3.139, 6.24, 18.545]]}, "run_times": ["melt and quench of 2 cells with the learned potential PET-MAD, 64 runs (170 atoms): 2,748 to 5,863 s each on 4 vCPUs (AMD EPYC, Intel Xeon).", "r²SCAN relaxation in VASP, 128 runs (170 atoms): 1,240 to 6,112 s each on 16 vCPUs (AMD EPYC, Intel Xeon).", "HSE06 single point in VASP, 4 runs (170 atoms): 1,778 to 3,280 s each on 16 vCPUs (AMD EPYC)."]}